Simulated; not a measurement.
{"formula": "V5Se2S6", "space_group": "C2/m", "property": "relaxed structure and formation energy", "method": {"name": "r²SCAN", "program": "dft", "known_error": "On compounds other than oxides and halides in our tests, it missed measured formation enthalpies by 0.06 eV per atom and volumes by 1.6% on average. Its competing phases and elements may have used any of our builds. Put on one zero, their energies agreed within 0.13 meV per atom in nine of ten, but about one magnetic run in fifty ended in another state."}, "notes": ["A learned potential took the relaxation's first steps, and DFT finished it. No distortion of lower symmetry was looked for, except any that an order of spins or orbitals brings, so the crystal may be unstable against one.", "The hull is built from a list of measured and predicted phases of these elements, in the same method. Most of those were relaxed by a learned potential and then loosely by DFT, which in a few left the potential's cell as it was.", "In our tests the cohesive energies of 22 transition metals missed by 0.4 eV per atom on average, and a compound carries its elements' errors in proportion.", "A label such as V1 counts that element's sites, in the structure's order.", "The formation energy is relative to bcc V, trigonal Se and orthorhombic S₈.", "Our list of phases has no other structure of this formula, so none was compared.", "r²SCAN can choose the wrong magnetic order, or give one to a crystal that really has none."], "caution": "Some of these results are doubtful; see the notes after them.", "values": {"formation_energy_eV_per_atom": -1.149, "energy_above_hull_meV_per_atom": 5, "cohesive_energy_eV_per_atom": 4.7, "band_gap_eV": 0.18, "gap_is_direct": false, "least_direct_gap_eV": 0.2, "density_g_per_cm3": 4.23, "volume_Å3_per_atom": 18.26, "magnetic_order": "ferromagnetic", "kind_of_order_is_decided_in_this_method": true, "net_moment_μB_per_formula_unit": 9.0, "dimensions_of_bonding": 3, "is_polar": false, "nearest_neighbours_Å": {"V–S": 2.29, "V–Se": 2.54}, "neighbours": {"V1": "4 S at 2.45 Å, 2 Se at 2.54 Å and 2 V at 3.03 Å [VS₄Se₂ octahedron, angles 85 to 95°]", "V2": "4 S (2 at 2.34 and 2 at 2.42 Å), 2 Se at 2.59 Å and 3 V (1 at 2.96 and 2 at 3.08 Å) [VS₄Se₂ octahedron, angles 77 to 101°]", "V3": "5 S (1 at 2.29, 2 at 2.39 and 2 at 2.49 Å), 1 Se at 2.62 Å and 3 V (1 at 3.03 and 2 at 3.08 Å) [VS₅Se octahedron, angles 81 to 99°]", "Se": "4 V (1 at 2.54, 2 at 2.59 and 1 at 2.62 Å)", "S1": "3 V (1 at 2.29 and 2 at 2.34 Å)", "S2": "4 V at 2.39 to 2.49 Å"}, "lowest_mixture_of_other_formulas": [{"formula": "V3S4", "space_group": "C2/m", "share_of_atoms": 0.808, "formation_energy_eV_per_atom": -1.304, "structure_is_from": "the Materials Project"}, {"formula": "V2Se9", "space_group": "C2/c", "share_of_atoms": 0.175, "formation_energy_eV_per_atom": -0.478, "structure_is_from": "the Materials Project"}, {"formula": "V5Se8", "space_group": "C2/m", "share_of_atoms": 0.017, "formation_energy_eV_per_atom": -0.98, "structure_is_from": "the Materials Project"}], "energy_above_that_mixture_meV_per_atom": 5}, "structure": {"cell": {"a": 11.406, "b": 7.019, "c": 8.175, "beta": 133.5}, "sites": [["V", "2a", 0, 0, 0], ["V", "4h", 0, 0.2106, 0.5], ["V", "4i", 0.2427, 0, 0.955], ["Se", "4i", 0.3055, 0, 0.3294], ["S", "4i", 0.2112, 0, 0.6461], ["S", "8j", 0.0513, 0.2419, 0.8401]], "relaxed_in": "r²SCAN", "before_relaxation": {"source": "a calculated one, made by putting other elements into a structure from the Materials Project or the Crystallography Open Database and relaxing it with the learned potential PET-OMat", "space_group": "C2/m", "cell": {"a": 11.408, "b": 6.763, "c": 8.055, "beta": 134.02}, "sites": [["V", "2a", 0, 0, 0], ["V", "4h", 0, 0.1942, 0.5], ["V", "4i", 0.2318, 0, 0.9539], ["Se", "4i", 0.305, 0, 0.337], ["S", "4i", 0.2199, 0, 0.6572], ["S", "8j", 0.0449, 0.2492, 0.8343]]}}, "notes_on_the_results": {"notes": ["Through its 2 Se and 4 S, V1 shares faces with 2 V, and corners with 12 V (V–S/Se–V 126 to 128°). Through its 2 Se and 4 S, V2 shares edges with 6 V, and corners with 4 V (V–S/Se–V 126 to 128°). Through its 1 Se and 5 S, V3 shares a face with 1 V, edges with 6 V, and corners with 2 V (V–S–V 127°).", "The band gap is indirect, from the zone-boundary point k = (1, 0, −0.5) to a point near k = (1, 0.28, −0.5). At their nearest, the two edges' k-points lie 0.25 Å⁻¹ apart. Both edges of the gap belong to the majority spin. The least direct gap within one spin lies at a point near k = (1, 0.23, −0.5). Here k is in the reciprocal axes of the conventional cell.", "Calculated moments can open a gap as narrow as this crystal's in one that is really a metal, as r²SCAN's do in TaSe₂, though a real gap may also be wider."]}, "run_times": {"relaxation_and_ground_state": ["The learned potential PET-OMat, first guess at the structure, which DFT may not use (13 atoms): 12 s on 4 vCPUs (AMD EPYC).", "r²SCAN single point, 2 runs (13 atoms, spin-polarised): 5 s (45 k-points) and 10 s (180 k-points) on 16 vCPUs (AMD EPYC).", "r²SCAN single point (13 atoms, 192 k-points, spin-polarised): 33 s on 4 vCPUs (Intel Xeon 6975P-C).", "r²SCAN relaxation (13 atoms, 192 k-points, spin-polarised, 10 steps): 7 s on one H100 GPU.", "r²SCAN single point, 5 runs (13 atoms, 72 k-points, light settings): from 9 s to 24 s (spin-polarised) on 4 vCPUs (AMD EPYC), summing to 77 s.", "r²SCAN single point, 24 runs (spin-polarised): from 4 s (13 atoms, 96 k-points, light settings) to 49 s (26 atoms, 96 k-points) on 16 vCPUs (AMD EPYC), summing to 5.4 min.", "r²SCAN relaxation, 2 runs (26 atoms, spin-polarised, 6 steps): 31 s (48 k-points) and 52 s (60 k-points) on 16 vCPUs (AMD EPYC).", "r²SCAN single point with band energies (13 atoms, 180 k-points, bands at 173 k-points, spin-polarised): 4 s on one H100 GPU.", "r²SCAN single point with band energies (13 atoms, 180 k-points, bands at 24 k-points, spin-polarised): 2.6 min on 4 vCPUs (AMD EPYC 7R43).", "Together these used 2.2 vCPU-hours and 10 s of an H100."]}}